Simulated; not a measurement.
{"series": "added Cl (3/4 for each (1×1) cell), on bare fcc (100) faces of the class: metal", "what_changes": "the material, and with it the slab's cell and thickness", "about": "These values are gathered from the members' own records, and the series may have further members that aren't given here. A pair of members is compared in the methods that have both. The methods disagree on it if two put it in opposite orders, each by more than any stated margin, and it's otherwise too close to tell if one is within that margin. Signs are counted likewise. A percentage is null where the mean size is within the margin. Agreement between methods doesn't show that they're right.", "quantities": [{"quantity": "the mean energy of 1/2 Cl₂(g) → Cl(surface), in eV", "methods_and_checks": ["r²SCAN+rVV10, on the lowest structures that a search on learned potentials and DFT's relaxations found. A mean or a change counts from the starting surface. RPBE and rev-vdW-DF2 are single points on the r²SCAN+rVV10 structures and lattice, and of those only rev-vdW-DF2 has dispersion. The cell keeps the untreated lattice, so a modified layer can be strained. Energies have no zero-point, thermal or spin–orbit terms, and none is a barrier. Against measurements, r²SCAN+rVV10 overbound atoms on metals by a mean 12% of their bonds (28% for halogens), where RPBE erred by 5%, and its shifts of levels were off by 38%. Both missed our marks."], "members": [{"member": "bare Ag(100), at 9.0 per nm²", "note": "Back bonds broken in the cell: 20. Added atoms that lie beneath a neighbour: 2. Atoms other than H, N, O, S and halogens that lie over 1.2 Å from the starting places that they best match: 3 Ag (up to 4.1 Å; 3 lifted by over 1.5 Å, and at most 2.7).", "r²SCAN+rVV10": -1.76, "RPBE": -1.05, "rev-vdW-DF2": -1.45}, {"member": "bare Al(100), at 9.4 per nm²", "note": "Back bonds broken in the cell: 27. Added atoms that lie beneath a neighbour: 4. Atoms other than H, N, O, S and halogens that lie over 1.2 Å from the starting places that they best match: 4 Al (up to 4.7 Å; 4 lifted by over 1.5 Å, and at most 3.4). New bonds among the surface's own atoms: 3 Al–Al.", "r²SCAN+rVV10": -2.4, "RPBE": -1.94, "rev-vdW-DF2": -2.22}, {"member": "bare Au(100), at 8.9 per nm²", "note": "Back bonds broken in the cell: 7. Added atoms that lie beneath a neighbour: 1. Atoms other than H, N, O, S and halogens that lie over 1.2 Å from the starting places that they best match: 1 Au (up to 3.5 Å; 1 lifted by over 1.5 Å, and at most 3.2).", "r²SCAN+rVV10": -1.17, "RPBE": -0.51, "rev-vdW-DF2": -0.96}, {"member": "bare Cu(100), at 11.8 per nm²", "note": "Back bonds broken in the cell: 20. Added atoms that lie beneath a neighbour: 2. Atoms other than H, N, O, S and halogens that lie over 1.2 Å from the starting places that they best match: 3 Cu (up to 4.9 Å; 3 lifted by over 1.5 Å, and at most 4.7). New bonds among the surface's own atoms: 1 Cu–Cu.", "r²SCAN+rVV10": -1.86, "RPBE": -1.22, "rev-vdW-DF2": -1.59}, {"member": "bare Ir(100), at 10.2 per nm²", "note": "The added atoms lie on the surface, and break none of its back bonds.", "r²SCAN+rVV10": -1.93, "RPBE": -1.14, "rev-vdW-DF2": -1.7}, {"member": "bare Pd(100), at 9.9 per nm²", "note": "The added atoms lie on the surface, and break none of its back bonds. Its own record lists a doubt.", "r²SCAN+rVV10": -1.67, "RPBE": -0.79, "rev-vdW-DF2": -1.39}, {"member": "bare Rh(100), at 10.5 per nm²", "note": "The added atoms lie on the surface, and break none of its back bonds. Its own record lists a doubt.", "r²SCAN+rVV10": -2.04, "RPBE": -1.13, "rev-vdW-DF2": -1.75}], "agreement": {"margin": 0.03, "all methods": {"on_each_member's_sign": {"agree": 7, "disagree": 0}, "on_each_pair's_order": {"agree": 18, "disagree": 2, "too_close_to_tell": 1}}, "RPBE against r²SCAN+rVV10": {"on_each_member's_sign": {"agree": 7, "disagree": 0}, "on_each_pair's_order": {"agree": 18, "disagree": 2, "too_close_to_tell": 1}, "mean_difference": 0.721, "mean_absolute_difference_as_percent_of_the_mean_size": 39.4, "mean_absolute_difference_in_changes_between_members_as_percent_of_their_mean_size": 42.6}, "rev-vdW-DF2 against r²SCAN+rVV10": {"on_each_member's_sign": {"agree": 7, "disagree": 0}, "on_each_pair's_order": {"agree": 21, "disagree": 0}, "mean_difference": 0.253, "mean_absolute_difference_as_percent_of_the_mean_size": 13.8, "mean_absolute_difference_in_changes_between_members_as_percent_of_their_mean_size": 13.0}}}, {"quantity": "the change of the work function, in eV", "methods_and_checks": [{"for": ["bare Ag(100), at 9.0 per nm²", "bare Al(100), at 9.4 per nm²", "bare Au(100), at 8.9 per nm²", "bare Cu(100), at 11.8 per nm²"], "about": "r²SCAN+rVV10, on the lowest structures that a search on learned potentials and DFT's relaxations found. A mean or a change counts from the starting surface. RPBE and rev-vdW-DF2 are single points on the r²SCAN+rVV10 structures and lattice, and of those only rev-vdW-DF2 has dispersion. The cell keeps the untreated lattice, so a modified layer can be strained. Energies have no zero-point, thermal or spin–orbit terms, and none is a barrier. Against measurements, r²SCAN+rVV10 overbound atoms on metals by a mean 12% of their bonds (28% for halogens), where RPBE erred by 5%, and its shifts of levels were off by 38%. Both missed our marks. A rebuilt layer's shift of levels depends on the structure that its search ended in, which all the methods share. In 76 such layers a second search moved it by a mean 22% (0.24 eV) in r²SCAN+rVV10, and by up to 2 eV, with a change of sign. It moved 78 plain overlayers' shifts by a mean 4%, and seven of those by 0.05 to 0.5 eV."}, {"for": ["bare Ir(100), at 10.2 per nm²", "bare Pd(100), at 9.9 per nm²", "bare Rh(100), at 10.5 per nm²"], "about": "r²SCAN+rVV10, on the lowest structures that a search on learned potentials and DFT's relaxations found. A mean or a change counts from the starting surface. RPBE and rev-vdW-DF2 are single points on the r²SCAN+rVV10 structures and lattice, and of those only rev-vdW-DF2 has dispersion. The cell keeps the untreated lattice, so a modified layer can be strained. Energies have no zero-point, thermal or spin–orbit terms, and none is a barrier. Against measurements, r²SCAN+rVV10 overbound atoms on metals by a mean 12% of their bonds (28% for halogens), where RPBE erred by 5%, and its shifts of levels were off by 38%. Both missed our marks."}], "members": [{"member": "bare Ag(100), at 9.0 per nm²", "r²SCAN+rVV10": 1.62, "RPBE": 1.57, "rev-vdW-DF2": 1.42}, {"member": "bare Al(100), at 9.4 per nm²", "r²SCAN+rVV10": 1.15, "RPBE": 1.19, "rev-vdW-DF2": 1.2}, {"member": "bare Au(100), at 8.9 per nm²", "r²SCAN+rVV10": 1.74, "RPBE": 1.69, "rev-vdW-DF2": 1.51}, {"member": "bare Cu(100), at 11.8 per nm²", "r²SCAN+rVV10": 1.28, "RPBE": 1.27, "rev-vdW-DF2": 1.18}, {"member": "bare Ir(100), at 10.2 per nm²", "r²SCAN+rVV10": 0.08, "RPBE": 0.07, "rev-vdW-DF2": -0.03}, {"member": "bare Pd(100), at 9.9 per nm²", "note": "Its own record lists a doubt.", "r²SCAN+rVV10": 1.21, "RPBE": 1.0, "rev-vdW-DF2": 0.81}, {"member": "bare Rh(100), at 10.5 per nm²", "note": "Its own record lists a doubt.", "r²SCAN+rVV10": 0.4, "RPBE": 0.37, "rev-vdW-DF2": 0.22}], "agreement": {"margin": 0.03, "all methods": {"on_each_member's_sign": {"agree": 6, "disagree": 0, "too_close_to_tell": 1}, "on_each_pair's_order": {"agree": 19, "disagree": 1, "too_close_to_tell": 1}}, "RPBE against r²SCAN+rVV10": {"on_each_member's_sign": {"agree": 7, "disagree": 0}, "on_each_pair's_order": {"agree": 20, "disagree": 1}, "mean_difference": -0.0457, "mean_absolute_difference_as_percent_of_the_mean_size": 5.3, "mean_absolute_difference_in_changes_between_members_as_percent_of_their_mean_size": 11.5}, "rev-vdW-DF2 against r²SCAN+rVV10": {"on_each_member's_sign": {"agree": 6, "disagree": 0, "too_close_to_tell": 1}, "on_each_pair's_order": {"agree": 19, "disagree": 1, "too_close_to_tell": 1}, "mean_difference": -0.167, "mean_absolute_difference_as_percent_of_the_mean_size": 17.0, "mean_absolute_difference_in_changes_between_members_as_percent_of_their_mean_size": 22.5}}}]}